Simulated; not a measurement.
{"formula": "HfWMn", "space_group": "Imma", "property": "Bader charges", "method": {"name": "r²SCAN, with Bader's analysis of the density", "program": "our DFT code", "known_error": "In our tests on over 100 crystals, our DFT code's and VASP's mean charges of an element differed by 0.01 e in the median, and by about 0.3 e at most, in perchlorates, where our DFT code's match a calculation with all the electrons."}, "notes": ["A Bader charge is not an oxidation state: in a salt it's usually smaller, and in an alloy it also counts how the atoms share the space.", "Our own script averages the atoms' charges, and gives any maximum of the density on a bond between two like atoms of a non-metal or metalloid to those atoms.", "Electrons between the atoms, as in an electride, count as an atom's unless the density has a maximum there.", "The values leave out spin–orbit coupling.", "The remaining notes are on the crystal's structure and ground state.", "r²SCAN can give a metal moments that are too large, or that the real one lacks, and can choose the wrong order."], "values": {"mean_charges_e": {"Hf": 1.4, "W": -1.02, "Mn": -0.38}, "mean_basin_volumes_Å3": {"Hf": 14.4, "W": 20.7, "Mn": 14.3}}, "structure": {"cell": {"a": 5.226, "b": 5.178, "c": 7.305}, "sites": [["Hf", "4e", 0, 0.25, 0.624], ["W", "4a", 0, 0, 0], ["Mn", "4c", 0.25, 0.25, 0.25]], "relaxed_in": "r²SCAN", "starting_structure": "a calculated one from the Alexandria database"}, "ground_state": {"method": "r²SCAN", "program": "our DFT code", "energy_above_hull_meV_per_atom": 64, "magnetic_order": "antiferromagnetic"}, "run_times": {"this_property": ["Our DFT code, r²SCAN single point with Bader charges (12 atoms, 480 k-points, spin-polarised): 53 s on 16 vCPUs (AMD EPYC)."]}}